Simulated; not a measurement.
{"material": "amorphous SiO₂/largely crystalline HfO₂ with an oxide layer of Ac, at 3.6×10¹⁴ cations/cm²", "family": "thinner and thicker dipole layers between amorphous silica and largely crystalline hafnia", "design": {"dopant": "Ac", "codopant": null, "share": 50, "cations": 4}, "added_cations_1e14_per_cm2": {"Ac": 3.63}, "method": "Learned potentials made this structure. NEP89 quenched the two films, and PET-MAD relaxed them, and then, with every mass set to 25 u, melted the middle of the stack at 5000 K, held it at 3200 K for 4.5 ps, cooled it to 1400 K in 9 ps and then to 100 K, and relaxed it. r²SCAN at 500 eV (PAW, Γ point, dipole correction) then relaxed it for up to 12 steps, towards 0.12 eV/Å. Atoms tagged 0 stayed where the potentials put them, and those tagged 2 moved as one body. The undoped stacks' and crystalline oxides' values were calculated beforehand in the DFT code, with the same PAW files. A threshold shift is the vacuum step of a blank, which is the same stack with a layer of HfO₂, less this stack's. The blank's layer has as many cations as this one. What HSE06 adds to the blank is taken from a blank with eight. No cell was tested for whether bonds still join the silica to the hafnia.", "check_against_measurements": "At this dose the method failed its check. With La, Al and Y, mean shifts from the blank were 0.165 V off, where predicting no shift gives 0.166, though the three came out in the measured order. From the stack with no layer, which wasn't the check's zero, they were 0.05 V off. The measured values were interpolated or scaled from other doses, and the other elements and quantities are unchecked at this one. No measured shift was compared for Ac.", "limits": "There is no silicon channel, gate metal or fixed charge, and the layer was put at the interface by hand. The potentials have no explicit long-range electrostatics. PET-MAD's energies favour large dipoles more than r²SCAN's do, so it probably exaggerates differences between layers. The slab's free faces can set its gap. The melt's height is fixed by an assumed volume for each oxide, which the added thickness mostly repeats.", "note": "This is one small glass. Its step scatters from glass to glass by 0.6 to 1.2 V, depending on the layer, so only the mean of many is a prediction. A state's shares are as the DFT code divides it among the atoms, and another division would give other shares.", "zero_of_the_shifts": "The blank only adds HfO₂ to HfO₂, which should shift nothing, yet its vacuum step lies 0.21 ± 0.05 V from that of the stack with no layer, for an unknown cause. So the zero of these shifts is unsure by about that much, and those from the blank were mostly more negative than the measured ones.", "threshold_shift_of_all_cells_V": {"mean": -0.321, "standard_error": 0.074, "cells": 128, "mean_from_the_stack_with_no_layer": -0.108}, "r2SCAN": {"vacuum_step_hafnia_less_silica_eV": -1.249, "slab_gap_eV": 4.083, "highest_filled_state_shares": {"O": 0.96, "Si": 0.02, "Hf": 0.01, "Ac": 0.01}, "lowest_empty_state_shares": {"O": 0.39, "Si": 0.0, "Hf": 0.61, "Ac": 0.0}, "threshold_shift_V": -0.347, "largest_force_left_eV_per_angstrom": 0.945, "dopants": {"Ac": {"effective_coordination_number": 5.92, "oxygen_bond_angstrom": 2.529, "share_of_its_oxygens_on_Si": 0.55, "share_of_its_oxygens_on_Hf": 0.6}}, "Si_O_Si_bridges": 43, "oxygens_on_one_Si": 10, "O_O_bonds": 0}, "structure_from_the_learned_potentials": {"cell_angstrom": [10.5, 10.5, 28.0], "elements": "O O Si O O O O O O Si Si O Si Si Si O O O Si O O O Si O O O Si Si O O Si O O O Si O Si O O Si O O O O O Si O Si O Si Si O O Si Si Si O O O O O Si O O O O Si Si O O O O Hf O O Hf Hf O O Hf O O O Hf O O O O O O O O O Hf O O O Hf Hf O O Hf O Hf O O Hf O Hf O Hf O O O Hf O Hf Hf O O O O O Hf Hf O Hf Hf Hf Hf O O O O O O Hf O O O O Hf O O O O O Ac Ac Ac Ac O O O", "tags": "0111101110000010111110111110000101101110001000100110001101101110110101012112212111112221121122221122211112222121211112222211211211111122112222221111111111", "positions_angstrom": [[4.499, 5.243, 7.995], [1.825, 2.576, 9.837], [6.282, 2.982, 13.786], [1.462, 6.005, 12.078], [2.88, 8.791, 11.917], [5.368, 9.921, 7.825], [8.495, 9.145, 12.78], [9.397, 10.441, 10.572], [10.335, 6.07, 10.07], [0.792, 3.009, 8.646], [7.914, 2.068, 6.371], [8.447, 5.785, 8.504], [2.76, 0.124, 5.631], [0.438, 2.083, 5.861], [8.748, 6.318, 9.979], [2.792, 8.955, 5.217], [1.85, 7.544, 9.874], [8.416, 7.917, 10.265], [0.799, 6.976, 10.941], [8.848, 6.811, 14.107], [0.059, 8.224, 11.636], [0.823, 3.657, 5.476], [3.168, 8.284, 10.379], [5.938, 1.377, 9.769], [7.959, 1.992, 11.279], [8.172, 5.407, 11.159], [1.646, 2.198, 11.418], [3.788, 9.513, 8.018], [1.086, 4.467, 7.927], [6.609, 2.054, 5.366], [2.963, 7.455, 6.048], [4.382, 7.215, 10.106], [4.731, 3.863, 5.741], [9.259, 9.177, 15.259], [4.502, 5.601, 9.633], [4.02, 1.155, 5.212], [2.726, 4.935, 11.905], [3.498, 9.999, 14.048], [6.414, 10.3, 11.681], [8.201, 5.135, 7.047], [9.337, 1.757, 5.618], [6.716, 5.608, 6.478], [0.058, 1.926, 11.814], [8.079, 3.522, 7.075], [2.84, 0.066, 7.25], [6.01, 0.874, 8.24], [5.773, 5.004, 10.438], [5.057, 2.26, 5.898], [9.622, 5.495, 6.277], [9.396, 1.604, 10.668], [6.675, 5.375, 11.801], [3.342, 8.028, 7.525], [1.396, 0.926, 5.17], [5.08, 5.308, 6.466], [2.373, 10.135, 12.909], [8.36, 8.311, 14.235], [7.493, 1.018, 7.562], [2.478, 0.896, 11.861], [3.821, 5.366, 12.984], [1.676, 6.366, 6.065], [3.189, 4.944, 10.354], [6.428, 1.335, 11.33], [9.841, 2.588, 9.432], [4.261, 6.503, 5.668], [3.495, 9.636, 9.594], [0.982, 10.138, 13.696], [0.707, 5.04, 6.414], [9.146, 8.98, 11.288], [0.707, 1.94, 7.443], [2.074, 3.498, 12.284], [5.08, 1.998, 7.511], [5.583, 2.189, 12.467], [9.158, 4.695, 21.29], [4.317, 9.887, 17.047], [7.382, 9.992, 17.143], [3.907, 2.108, 22.396], [7.407, 2.109, 22.398], [9.732, 3.266, 15.509], [5.656, 6.057, 22.771], [3.655, 5.68, 14.957], [2.179, 0.072, 19.012], [5.605, 7.415, 18.401], [0.128, 10.446, 16.935], [9.164, 8.808, 17.357], [0.403, 8.831, 21.014], [9.16, 3.253, 22.82], [3.906, 8.83, 21.011], [2.072, 6.819, 14.855], [7.398, 1.982, 14.35], [3.911, 6.109, 20.812], [6.255, 6.784, 12.357], [9.175, 7.425, 18.951], [7.401, 8.829, 21.013], [9.151, 9.943, 21.298], [7.405, 6.111, 20.812], [9.152, 0.809, 22.77], [2.208, 4.965, 19.109], [0.499, 6.499, 18.634], [5.654, 9.947, 21.301], [7.411, 3.58, 21.004], [2.156, 3.25, 22.814], [0.303, 0.878, 18.656], [5.393, 3.569, 15.114], [5.56, 3.697, 17.203], [9.169, 4.912, 19.131], [0.407, 6.111, 20.811], [5.659, 4.697, 21.289], [5.655, 0.812, 22.777], [0.404, 7.354, 22.401], [9.186, 10.082, 19.149], [3.905, 7.355, 22.4], [5.661, 10.185, 19.273], [9.151, 8.499, 22.825], [5.649, 4.873, 19.088], [9.357, 3.682, 17.419], [2.357, 7.482, 18.454], [7.483, 6.174, 18.617], [0.405, 2.107, 22.394], [2.154, 6.055, 22.767], [3.909, 3.579, 21.002], [2.155, 0.808, 22.767], [0.403, 0.86, 20.811], [7.659, 7.38, 16.963], [7.369, 0.702, 18.717], [7.401, 7.354, 22.402], [5.982, 1.978, 18.076], [2.192, 3.889, 17.316], [2.154, 9.942, 21.295], [5.91, 8.524, 16.663], [3.942, 6.358, 18.771], [6.835, 8.653, 14.753], [7.442, 4.534, 17.203], [0.258, 7.674, 16.968], [8.885, 1.996, 18.346], [3.913, 0.86, 20.813], [2.155, 8.498, 22.823], [4.074, 0.709, 18.527], [4.58, 7.419, 15.583], [7.402, 0.86, 20.814], [0.407, 3.58, 21.0], [5.652, 8.502, 22.829], [2.159, 4.694, 21.289], [9.155, 6.057, 22.769], [5.658, 3.255, 22.815], [6.808, 4.323, 13.024], [3.629, 2.522, 17.651], [4.009, 5.152, 17.064], [0.107, 5.418, 14.539], [5.333, 8.755, 12.914], [2.154, 8.943, 16.023], [9.513, 1.015, 14.512], [0.761, 2.652, 17.927], [0.385, 5.11, 17.135], [2.286, 4.21, 15.358]]}, "structure_after_r2SCAN": {"cell_angstrom": [10.5, 10.5, 28.0], "elements": "O O Si O O O O O O Si Si O Si Si Si O O O Si O O O Si O O O Si Si O O Si O O O Si O Si O O Si O O O O O Si O Si O Si Si O O Si Si Si O O O O O Si O O O O Si Si O O O O Hf O O Hf Hf O O Hf O O O Hf O O O O O O O O O Hf O O O Hf Hf O O Hf O Hf O O Hf O Hf O Hf O O O Hf O Hf Hf O O O O O Hf Hf O Hf Hf Hf Hf O O O O O O Hf O O O O Hf O O O O O Ac Ac Ac Ac O O O", "tags": "0111101110000010111110111110000101101110001000100110001101101110110101012112212111112221121122221122211112222121211112222211211211111122112222221111111111", "positions_angstrom": [[4.499, 5.243, 7.995], [1.897, 2.442, 9.716], [6.752, 2.556, 13.642], [1.71, 5.97, 12.037], [3.279, 8.685, 11.898], [5.368, 9.921, 7.825], [8.847, 9.17, 12.619], [9.613, 10.366, 10.238], [10.396, 5.954, 10.148], [0.792, 3.009, 8.646], [7.914, 2.068, 6.371], [8.447, 5.785, 8.504], [2.76, 0.124, 5.631], [0.438, 2.083, 5.861], [8.823, 6.309, 9.966], [2.792, 8.955, 5.217], [2.066, 7.378, 9.85], [8.6, 7.918, 10.129], [0.957, 6.882, 10.896], [9.474, 6.678, 13.623], [0.319, 8.256, 11.422], [0.823, 3.657, 5.476], [3.362, 8.167, 10.361], [5.911, 1.391, 9.762], [8.11, 1.773, 11.143], [8.066, 5.6, 11.162], [1.788, 2.026, 11.288], [3.788, 9.513, 8.018], [1.086, 4.467, 7.927], [6.609, 2.054, 5.366], [2.963, 7.455, 6.048], [4.586, 7.114, 10.095], [4.731, 3.863, 5.741], [9.992, 8.872, 14.998], [4.564, 5.506, 9.62], [4.02, 1.155, 5.212], [2.808, 4.733, 11.772], [4.185, 10.029, 13.803], [6.761, 9.945, 11.126], [8.201, 5.135, 7.047], [9.337, 1.757, 5.618], [6.716, 5.608, 6.478], [0.237, 1.599, 11.694], [8.079, 3.522, 7.075], [2.84, 0.066, 7.25], [6.01, 0.874, 8.24], [5.796, 4.87, 10.444], [5.057, 2.26, 5.898], [9.622, 5.495, 6.277], [9.55, 1.476, 10.544], [6.669, 5.123, 11.835], [3.342, 8.028, 7.525], [1.396, 0.926, 5.17], [5.08, 5.308, 6.466], [2.924, 10.093, 12.799], [9.002, 8.139, 13.968], [7.493, 1.018, 7.562], [2.801, 0.857, 11.737], [4.05, 4.76, 12.741], [1.676, 6.366, 6.065], [3.209, 4.831, 10.21], [6.649, 1.024, 11.175], [9.892, 2.655, 9.458], [4.261, 6.503, 5.668], [3.525, 9.559, 9.588], [1.625, 10.03, 13.703], [0.707, 5.04, 6.414], [9.389, 8.982, 11.075], [0.707, 1.94, 7.443], [1.942, 3.401, 12.128], [5.08, 1.998, 7.511], [5.929, 1.579, 12.542], [10.071, 4.428, 21.016], [5.212, 9.742, 16.775], [8.285, 9.751, 16.88], [4.819, 1.841, 22.121], [8.319, 1.842, 22.123], [10.461, 3.148, 15.276], [6.568, 5.79, 22.496], [4.515, 5.503, 14.588], [3.086, -0.171, 18.724], [6.509, 7.166, 18.252], [0.981, 10.104, 16.714], [10.03, 8.522, 17.076], [1.315, 8.564, 20.74], [10.072, 2.986, 22.545], [4.819, 8.563, 20.737], [3.011, 6.73, 14.486], [7.962, 1.686, 14.203], [4.823, 5.842, 20.538], [6.091, 6.219, 12.9], [10.068, 7.164, 18.684], [8.313, 8.562, 20.738], [10.064, 9.676, 21.023], [8.317, 5.844, 20.538], [10.064, 0.542, 22.495], [3.117, 4.711, 18.858], [1.386, 6.254, 18.395], [6.567, 9.68, 21.026], [8.323, 3.313, 20.729], [3.068, 2.983, 22.539], [1.199, 0.604, 18.381], [6.015, 3.283, 14.951], [6.399, 3.448, 16.979], [10.032, 4.645, 18.903], [1.319, 5.844, 20.536], [6.572, 4.43, 21.014], [6.568, 0.545, 22.502], [1.316, 7.087, 22.126], [10.076, 9.806, 18.897], [4.817, 7.088, 22.126], [6.564, 9.904, 18.997], [10.063, 8.232, 22.55], [6.512, 4.616, 18.84], [10.232, 3.418, 17.2], [3.202, 7.25, 18.239], [8.347, 5.906, 18.352], [1.317, 1.84, 22.12], [3.067, 5.788, 22.492], [4.821, 3.312, 20.728], [3.067, 0.541, 22.493], [1.315, 0.593, 20.536], [8.5, 7.107, 16.718], [8.264, 0.436, 18.452], [8.314, 7.087, 22.127], [6.873, 1.738, 17.876], [3.078, 3.66, 17.044], [3.067, 9.675, 21.021], [6.726, 8.296, 16.501], [4.816, 6.115, 18.478], [7.503, 8.402, 14.583], [8.3, 4.275, 16.978], [1.09, 7.317, 16.612], [9.796, 1.702, 18.07], [4.825, 0.593, 20.538], [3.067, 8.231, 22.548], [4.988, 0.506, 18.278], [5.323, 7.236, 15.553], [8.314, 0.593, 20.539], [1.319, 3.313, 20.726], [6.564, 8.234, 22.555], [3.071, 4.427, 21.014], [10.068, 5.79, 22.494], [6.57, 2.988, 22.541], [7.103, 3.798, 12.661], [4.528, 2.3, 17.411], [4.888, 4.921, 16.799], [0.859, 5.513, 14.565], [5.898, 8.603, 12.805], [3.036, 8.763, 15.826], [10.154, 0.833, 14.411], [1.664, 2.33, 17.551], [1.256, 4.818, 16.992], [3.073, 4.128, 15.153]]}, "run_times": ["melt and quench of 2 cells with the learned potential PET-MAD, 64 runs (154 atoms): 1,925 to 4,629 s each on 4 vCPUs (AMD EPYC, Intel Xeon).", "r²SCAN relaxation, 128 runs (154 atoms): 229 to 1,231 s each on 16 vCPUs (AMD EPYC, Intel Xeon).", "HSE06 single point, 4 runs (154 atoms): 626 to 1,275 s each on 16 vCPUs (AMD EPYC)."]}